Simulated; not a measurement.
{"formula": "Ag4Sn", "space_group": "I4/m", "property": "Bader charges", "method": {"name": "r²SCAN, with Bader's analysis of the density", "program": "our DFT code", "known_error": "In our tests on over 100 crystals, our DFT code's and VASP's mean charges of an element differed by 0.01 e in the median, and by about 0.3 e at most, in perchlorates, where our DFT code's match a calculation with all the electrons."}, "notes": ["A Bader charge is not an oxidation state: in a salt it's usually smaller, and in an alloy it also counts how the atoms share the space.", "Our own script averages the atoms' charges, and gives any maximum of the density on a bond between two like atoms of a non-metal or metalloid to those atoms.", "Electrons between the atoms, as in an electride, count as an atom's unless the density has a maximum there.", "The values leave out spin–orbit coupling.", "The remaining notes are on the crystal's structure and ground state.", "r²SCAN puts grey tin, the reference for Sn, about 0.1 eV per atom too far below white tin, the metal (against the real difference in Mehl et al., arXiv:2010.07168). So a metal's formation energy can be about 0.1 eV too high for each Sn atom, as our fit to measured intermetallics also finds, with a wide scatter. That changes its energy above the hull only where elemental Sn is a competing phase."], "values": {"mean_charges_e": {"Ag": -0.07, "Sn": 0.27}, "mean_basin_volumes_Å3": {"Ag": 18.0, "Sn": 20.4}}, "structure": {"cell": {"a": 6.59, "c": 4.253}, "sites": [["Ag", "8h", 0.1955, 0.3981, 0], ["Sn", "2a", 0, 0, 0]], "relaxed_in": "r²SCAN", "starting_structure": "a calculated one, made by putting other elements into a structure from the Materials Project or the Crystallography Open Database and relaxing it with the learned potential PET-OMat"}, "ground_state": {"method": "r²SCAN", "program": "our DFT code", "energy_above_hull_meV_per_atom": 26, "magnetic_order": "none"}, "run_times": {"this_property": ["Our DFT code, r²SCAN single point with Bader charges (5 atoms, 1,215 k-points): 12 s on 4 vCPUs (AMD EPYC)."]}}